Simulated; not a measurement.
{"formula": "C8H18Si2", "space_group": "P2_1/c", "property": "Bader charges", "method": {"name": "r²SCAN+rVV10, with Bader's analysis of the density", "program": "our DFT code", "known_error": "In our tests on over 100 crystals, our DFT code's and VASP's mean charges of an element differed by 0.01 e in the median, and by about 0.3 e at most, in perchlorates, where our DFT code's match a calculation with all the electrons."}, "notes": ["A Bader charge is not an oxidation state: in a salt it's usually smaller, and in an alloy it also counts how the atoms share the space.", "Our own script averages the atoms' charges, and gives any maximum of the density on a bond between two like atoms of a non-metal or metalloid to those atoms.", "The remaining notes are on the crystal's structure and ground state.", "In a crystal of molecules, the gap in r²SCAN+rVV10 was typically 35 to 45% narrower than by G₀W₀ in our tests."], "values": {"mean_charges_e": {"Si": 2.96, "C": -0.8, "H": 0.03}, "mean_basin_volumes_Å3": {"Si": 4.4, "C": 16.1, "H": 7.4}}, "structure": {"cell": {"a": 5.949, "b": 10.206, "c": 9.444, "beta": 105.52}, "sites": [["Si", "4e", 0.1177, 0.1162, 0.3044], ["C", "4e", 0.0295, 0.0289, 0.4512], ["C", "4e", 0.1513, 0.6567, 0.3435], ["C", "4e", 0.2696, 0.2296, 0.8825], ["C", "4e", 0.3191, 0.0073, 0.2373], ["H", "4e", 0.1118, 0.7265, 0.4213], ["H", "4e", 0.1587, 0.1692, 0.9315], ["H", "4e", 0.2311, 0.5697, 0.4036], ["H", "4e", 0.2807, 0.7022, 0.296], ["H", "4e", 0.2349, 0.5851, 0.6952], ["H", "4e", 0.3127, 0.1719, 0.7957], ["H", "4e", 0.3763, 0.0542, 0.149], ["H", "4e", 0.4313, 0.2503, 0.4669], ["H", "4e", 0.475, 0.5148, 0.8259]], "relaxed_in": "r²SCAN+rVV10", "starting_structure": "a measured one from the Crystallography Open Database"}, "ground_state": {"method": "r²SCAN+rVV10", "program": "our DFT code", "energy_above_hull_meV_per_atom": 106, "magnetic_order": "none"}, "notes_on_the_results": {"notes": ["The remaining notes are on the crystal's structure and ground state.", "Its volume ends 5% smaller than in the measured structure from which it began. The calculation leaves out thermal and zero-point expansion."]}, "run_times": {"this_property": ["Our DFT code, r²SCAN+rVV10 single point with Bader charges (56 atoms, 72 k-points): 21 s on 16 vCPUs (AMD EPYC)."]}}